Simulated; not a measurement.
{"formula": "Ag4Te3Se2", "space_group": "C2/m", "property": "optical response and colour of a metal", "method": {"name": "r²SCAN+rVV10", "program": "dft", "known_error": "In our tests on 21 metals, its reflectance near 633 nm missed the measured one by 4 percentage points in the median, but by 19 to 28 in copper, TiN and AuAl₂, and in an earlier test by 38 in VN."}, "notes": ["The spectrum is that of independent particles, without local fields or spin–orbit coupling. The free electrons' damping isn't calculated, but taken as 0.1 eV. The transitions between bands are smeared by 0.1 eV, and their lifetimes, which would smooth peaks and dips, are left out.", "r²SCAN+rVV10 puts the filled d bands of Ag too high, so any transitions from them begin too low, in a true metal by some tenths of an eV.", "The lowest plasmon is taken as the first energy at which ε₁ rises through zero with an ε₂ under 2, or under 5 if that zero is sharp. The strongest peak of energy loss can lie far higher. Over 8 eV ε₁ often grazes zero, so the plasmon can be many eV wide, and another zero could have counted. Its energy hasn't been tested against measurement."], "caution": "The crystal's structure or ground state is in some doubt; see the notes after the results.", "values": {"unscreened_plasma_energy_of_free_electrons_eV": 2.39, "least_unscreened_plasma_energy_over_polarisations_eV": 1.25, "polarisation_of_plasmon_and_onset": "in the direction in which the crystal conducts best", "lowest_plasmon_eV": 13.48, "interband_onset_eV": null, "reflectance_percent": {"450 nm": 34, "550 nm": 37, "633 nm": 38, "650 nm": 40}, "permittivity_at_633_nm": {"ε1": 4.6, "ε2": 14}, "dip_in_reflectance": {"wavelength_nm": 420, "reflectance_percent": 33}, "interband_ε2": {"0.5 eV": 34, "0.75 eV": 22, "1 eV": 19, "1.25 eV": 14, "1.5 eV": 12, "2 eV": 14, "3 eV": 7.9, "5 eV": 6.4}, "colour_CIELAB": {"L*": 67, "a*": -1, "b*": 4, "C*": 4}, "sunlight_absorbed_by_an_opaque_piece_percent": 57, "daylight_through_a_10_nm_film_percent": 46, "width_of_hyperbolic_range_eV": 0.0, "absorption_of_a_small_sphere_in_water_um2_per_um3": {"400 to 700 nm": 16, "700 to 1350 nm": 9.2}, "mean_interband_ε2_from_800_to_2500_nm": 20}, "structure": {"cell": {"a": 10.527, "b": 4.4, "c": 11.207, "beta": 112.79}, "sites": [["Ag", "4i", 0.0954, 0, 0.4328], ["Ag", "4i", 0.6311, 0, 0.9273], ["Te", "2a", 0, 0, 0], ["Te", "4i", 0.1457, 0, 0.7738], ["Se", "4i", 0.3073, 0, 0.6498]], "relaxed_in": "r²SCAN+rVV10", "starting_structure": "a calculated one from the Alexandria database"}, "ground_state": {"method": "r²SCAN+rVV10", "program": "dft", "energy_above_hull_meV_per_atom": 137, "magnetic_order": "none"}, "notes_on_the_results": {"notes": ["A reflectance is a flat surface's at normal incidence, and the colour is that of its mirror reflection in daylight. They and ε are means over polarisations. The film is free-standing, and the sunlight is AM1.5G. The sphere is far smaller than the wavelength, and a value for a range is a mean over photon energy. The dip is the lowest clear local minimum from 390 to 750 nm, and its place is only rough.", "The crystal is so anisotropic that the film is calculated from the whole tensor of ε, and not from its mean. The film's value is the daylight that passes through flat grains which are much wider than the wavelength, averaged over all their orientations, for unpolarised light that falls face on. A single crystal 10 nm thick would pass 36 to 60%, depending on its orientation. A film whose grains are far smaller than its thickness would pass 40%, by Bruggeman's effective medium. We haven't tested either model of the grains against a measured film, and grains of a size between them can give a value outside both.", "The free electrons' plasma energy is 2.39 eV (3.0 at 11° from a, 2.5 along b and 1.2 at 34° from c). The plasmon is given for light polarised in the direction in which the crystal conducts best. That polarisation's ε₁ first rises through zero at 0.61 eV, but with an ε₂ of 22 that is too damped to count as a plasmon. The lowest zero that is sharp, or has little loss, is the plasmon at 13.48 eV.", "Up to 8 eV, the mean ε₂ of the transitions between bands has local peaks of 35 at 0.5 eV, 15 at 2.1 eV and 7.3 at 5.3 eV. For light polarised in the direction in which the crystal conducts best, the ε₂ of the transitions between bands is already over 1 at 0.3 eV, the lowest energy that is looked at, so no onset is given. A clear window, in which it stays under 1 just above the plasmon, is looked for only where the plasmon lies under 5 eV.", "At 633 nm, by axis, ε is 0.94 + 4.5i along b, 2.3 + 8.2i at 51° from a and 11 + 29i at 28° from c. Depending on the polarisation, the reflectance runs from 26 to 56%, a contrast of 30 points.", "The absorption of a small sphere of it in water has no strong, clear peak between 0.5 and 5 eV, but rises to 48 μm² per μm³ by 5 eV. The sphere's plasmon needs ε₁ near −3.5 and a small ε₂.", "From 2.19 eV to 7.03 eV, ε₁ is negative for one polarisation and positive for another, and that is the widest of several such stretches. But to count as hyperbolic it has to be larger in size than ε₂ in both, and no such range is 0.05 eV wide. Within that stretch it comes nearest at 3.48 eV, where ε is −7.4 + 8.9i at 33° from a and 4.9 + 3.5i along b.", "The remaining notes are on the crystal's structure and ground state.", "The crystal's relaxation moved far from the starting structure."]}, "run_times": {"this_property": ["r²SCAN+rVV10 single point with independent-particle optics (9 atoms, 240 k-points, 120-point k-mesh for the optics, 145 bands, k·p interpolation between the k-points): 36 s on 16 vCPUs (AMD EPYC)."]}}